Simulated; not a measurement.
{"formula": "C10H10FNO3S", "space_group": "P-1", "property": "relaxed structure and formation energy", "method": {"name": "r²SCAN+rVV10", "program": "dft", "known_error": "On molecular and organic crystals with hydrogen in our tests, none with a Hubbard U, it put 14 formation energies 0.1 eV per atom below their measured enthalpies, and made volumes 5% too small, on average. Its competing phases and elements may have used any of our builds. Put on one zero, their energies agreed within 0.13 meV per atom in nine of ten, but about one magnetic run in fifty ended in another state."}, "notes": ["The hull is built from a list of measured and predicted phases of these elements, in the same method. Most of those were relaxed by a learned potential and then loosely by DFT, which in a few left the potential's cell as it was.", "The formation energy leaves out zero-point energy, which matters with so much hydrogen, and in our tests those of compounds rich in N–H bonds lay 0.06 to 0.19 eV per atom below their measured enthalpies.", "The cohesive energy is relative to free atoms, and not to free molecules.", "An organic compound can lie far above the hull and still keep, since its bonds change only over high barriers.", "The groups are judged by their atoms' distances, and leave out bonds to metals.", "A label such as C1 counts that element's sites, in the structure's order.", "The formation energy is relative to graphite, H₂ molecules, O₂ molecules, N₂ molecules, orthorhombic S₈ and F₂ molecules.", "Our list of phases has no other structure of this formula, so none was compared."], "caution": "Some of these results are doubtful; see the notes after them.", "structure": {"cell": {"a": 8.143, "b": 8.197, "c": 8.634, "alpha": 90.29, "beta": 117.3, "gamma": 97.72}, "sites": [["C", "2i", 0.0168, 0.2301, 0.4495], ["C", "2i", 0.0739, 0.0141, 0.2424], ["C", "2i", 0.1081, 0.9869, 0.7874], ["C", "2i", 0.134, 0.8768, 0.6806], ["C", "2i", 0.1963, 0.2349, 0.4706], ["C", "2i", 0.2242, 0.1228, 0.366], ["C", "2i", 0.2308, 0.7123, 0.5167], ["C", "2i", 0.2799, 0.4129, 0.1201], ["C", "2i", 0.302, 0.8442, 0.6743], ["C", "2i", 0.414, 0.726, 0.1056], ["H", "2i", 0.0492, 0.4056, 0.6491], ["H", "2i", 0.1735, 0.3048, 0.0577], ["H", "2i", 0.224, 0.0691, 0.8888], ["H", "2i", 0.2804, 0.4546, 0.2406], ["H", "2i", 0.312, 0.323, 0.5633], ["H", "2i", 0.362, 0.1227, 0.3764], ["H", "2i", 0.4052, 0.836, 0.0344], ["H", "2i", 0.4181, 0.3886, 0.1453], ["H", "2i", 0.4057, 0.755, 0.225], ["H", "2i", 0.4598, 0.3261, 0.8675], ["O", "2i", 0.2456, 0.5224, 0.8199], ["O", "2i", 0.3279, 0.6569, 0.4627], ["O", "2i", 0.4653, 0.8992, 0.7666], ["N", "2i", 0.0429, 0.6766, 0.4554], ["S", "2i", 0.2168, 0.5742, 0.9744], ["F", "2i", 0.1074, 0.9057, 0.1455]], "relaxed_in": "r²SCAN+rVV10", "before_relaxation": {"source": "a measured one from the Crystallography Open Database", "space_group": "P-1", "cell": {"a": 8.283, "b": 8.37, "c": 8.761, "alpha": 91.33, "beta": 117.1, "gamma": 97.34}, "sites": [["C", "2i", 0.0151, 0.2292, 0.4489], ["C", "2i", 0.0705, 0.0156, 0.244], ["C", "2i", 0.1077, 0.9864, 0.7838], ["C", "2i", 0.1319, 0.8764, 0.6775], ["C", "2i", 0.1915, 0.2334, 0.4691], ["C", "2i", 0.2174, 0.1224, 0.3643], ["C", "2i", 0.2274, 0.7114, 0.5153], ["C", "2i", 0.2818, 0.4152, 0.1196], ["C", "2i", 0.2979, 0.8439, 0.6695], ["C", "2i", 0.4088, 0.7217, 0.106], ["H", "2i", 0.033, 0.393, 0.635], ["H", "2i", 0.1925, 0.3163, 0.0666], ["H", "2i", 0.207, 0.059, 0.872], ["H", "2i", 0.2853, 0.4489, 0.2291], ["H", "2i", 0.288, 0.309, 0.551], ["H", "2i", 0.331, 0.116, 0.372], ["H", "2i", 0.4011, 0.8186, 0.0438], ["H", "2i", 0.4036, 0.3944, 0.1405], ["H", "2i", 0.4092, 0.7493, 0.2154], ["H", "2i", 0.4778, 0.3201, 0.8715], ["O", "2i", 0.2393, 0.5203, 0.8238], ["O", "2i", 0.3228, 0.6557, 0.4625], ["O", "2i", 0.4572, 0.8996, 0.7585], ["N", "2i", 0.0432, 0.6764, 0.4562], ["S", "2i", 0.2162, 0.5713, 0.979], ["F", "2i", 0.102, 0.9075, 0.146]]}}, "values": {"formation_energy_eV_per_atom": -0.318, "energy_above_hull_meV_per_atom": 273, "cohesive_energy_eV_per_atom": 4.85, "band_gap_eV": 1.67, "gap_is_direct": true, "least_direct_gap_eV": 1.67, "density_g_per_cm3": 1.6, "volume_Å3_per_atom": 9.73, "magnetic_order": "none", "covalent_groups_of_non_metals_per_formula_unit": {"C8H4FNO2": 1, "C2H6OS": 1}, "dimensions_of_bonding": 0, "is_polar": false, "nearest_neighbours_Å": {"H–N": 1.03, "C–H": 1.08, "C–O": 1.21, "C–F": 1.35, "C–C": 1.38, "O–S": 1.52}, "neighbours": {"C1": "2 C at 1.38 and 1.40 Å and 1 N at 1.40 Å", "C2": "1 F at 1.35 Å and 2 C at 1.38 and 1.39 Å", "C3, C5 and C6": "1 H at 1.08 Å and 2 C at 1.38 to 1.40 Å (C–C–C 116 to 120°)", "C4": "3 C (1 at 1.39, 1 at 1.40 and 1 at 1.45 Å)", "C7": "1 O at 1.22 Å, 1 N at 1.36 Å (O–C–N 129°) and 1 C at 1.57 Å", "C8 and C10": "3 H at 1.09 Å and 1 S at 1.79 Å", "C9": "1 O at 1.21 Å and 2 C at 1.45 and 1.57 Å", "H1": "1 N at 1.03 Å, facing 1 O at 1.75 Å (N–H···O 166°)", "H2, H3, H4, H5, H6, H7, H8, H9 and H10": "1 C at 1.08 to 1.09 Å", "O1": "1 S at 1.52 Å", "O2 and O3": "1 C at 1.21 to 1.22 Å", "N": "1 H at 1.03 Å and 2 C at 1.36 and 1.40 Å (C–N–C 111°)", "S": "1 O at 1.52 Å and 2 C at 1.79 Å", "F": "1 C at 1.35 Å"}, "lowest_mixture_of_other_formulas": [{"formula": "C", "share_of_atoms": 0.385}, {"formula": "H2O", "space_group": "R-3", "share_of_atoms": 0.346, "formation_energy_eV_per_atom": -1.067, "structure_is_from": "the Materials Project"}, {"formula": "NH4F", "space_group": "P-43m", "share_of_atoms": 0.231, "formation_energy_eV_per_atom": -0.962, "structure_is_from": "our own calculations"}, {"formula": "S", "share_of_atoms": 0.038}], "energy_above_that_mixture_meV_per_atom": 273}, "measured": ["Measured at 150 K: a = 8.283 Å, b = 8.370 Å, c = 8.761 Å, α = 91.33°, β = 117.10° and γ = 97.34° (Mohamed et al., Acta Crystallographica E, 2007; COD 2214880). The relaxed volume is 5.2% smaller. In the measured cell, the relaxed fractional coordinates put every atom but H within 0.08 Å of its measured place, and every H within 0.24 Å. A measured place of H is often rough, above all where it was found with X-rays, which hardly see H and put it too near the atom that it is bonded to."], "notes_on_the_results": {"notes": ["DFT reaches this structure both by itself and after a learned potential has taken the relaxation's first steps. No distortion of lower symmetry was looked for, except any that an order of spins or orbitals brings, so the crystal may be unstable against one.", "Its volume ends 5% smaller than in the measured structure from which it began. The calculation leaves out thermal and zero-point expansion.", "The strongest bonds, judged by their lengths, form separate C₈H₄O₂NF and C₂H₆OS groups, and the shortest contact between those is H–O at 1.75 Å. Between atoms other than H it is O–N at 2.76 Å.", "The NH₄F in the mixture lies 11 meV per atom below a measured form, which is in space group P6_3mc (COD 2107259).", "No moments survive from a start with parallel spins.", "The band gap is direct, at the zone-boundary point k = (0.5, 0, −0.5). The valence bands are as high at the zone-boundary point k = (0, 0, 0.5), to within 0.01 eV. Here k is in the reciprocal axes of the conventional cell.", "In our tests on crystals of molecules, so narrow a gap in r²SCAN+rVV10 was typically 25 to 40% narrower than HSE06's, which may itself be too narrow."]}, "run_times": {"relaxation_and_ground_state": ["The learned potential PET-MAD, first guess at the structure, which DFT may not use (52 atoms): 30 s on 4 vCPUs (Intel Xeon).", "r²SCAN+rVV10 single point, 2 runs (52 atoms, 3×3×3 k-mesh, spin-polarised): 11 to 14 s each on 16 vCPUs (AMD EPYC).", "r²SCAN+rVV10 relaxation, 5 runs (52 atoms): from 8 s (3×3×3 k-mesh, 2 steps) to 35 s (3×3×3 k-mesh, 16 steps) on 16 vCPUs (AMD EPYC), summing to 1.7 min.", "r²SCAN+rVV10 single point with band energies, 2 runs (52 atoms, 3×3×3 k-mesh): 13 s (bands at 38 k-points) and 20 s (bands at 107 k-points) on 16 vCPUs (AMD EPYC).", "Together these used 44 vCPU-minutes."]}}